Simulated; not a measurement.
{"formula": "Fe12CoGe3", "space_group": "Pm-3m", "property": "relaxed structure and formation energy", "method": {"name": "r²SCAN", "program": "dft", "known_error": "On magnetic metals in our tests, it missed measured formation enthalpies by 0.08 eV per atom and volumes by 2% on average. Its competing phases and elements may have used one too. Put on one zero, their energies agreed within 0.13 meV per atom in nine of ten, but about one magnetic run in fifty ended in another state."}, "notes": ["A learned potential took the relaxation's first steps, and DFT finished it. No distortion of lower symmetry was looked for, except any that an order of spins or orbitals brings, so the crystal may be unstable against one.", "The hull is built from a list of measured and predicted phases of these elements, in the same method. Most of those were relaxed by a learned potential and then loosely by DFT, which in a few left the potential's cell as it was.", "In our tests the cohesive energies of 22 transition metals missed by 0.4 eV per atom on average, and a compound carries its elements' errors in proportion.", "The states at the Fermi level are averaged over about 0.1 eV.", "A label such as Fe1 counts that element's sites, in the structure's order.", "The formation energy is relative to ferromagnetic bcc Fe, ferromagnetic fcc Co (lower in r²SCAN than its usual form) and diamond Ge.", "Our list of phases has no other structure of this formula, so none was compared.", "r²SCAN puts the magnetic metals Cr, Fe and Co too low in energy beside many of their compounds, so one that has been made can seem unstable, most of all where that element is among its competing phases. In our tests, the formation energies of CoSb, Co₂P, Zr₂Co, HfCo₂, FeGe, FeSi and Cr₃Si lay about 0.1 to 0.2 eV per atom above measured ones, but those of Pt's alloys with Cr or Fe (CrPt₃, FePt, FePt₃ and Fe₃Pt) lay about as far below.", "r²SCAN can give a metal moments that are too large, or that the real one lacks, and can choose the wrong order."], "values": {"formation_energy_eV_per_atom": -0.025, "energy_above_hull_meV_per_atom": 64, "cohesive_energy_eV_per_atom": 4.55, "band_gap_eV": 0.0, "states_at_fermi_level_per_eV_per_atom": 0.68, "unenhanced_sommerfeld_coefficient_mJ_per_K2_per_mol_of_atoms": 1.6, "density_g_per_cm3": 8.19, "volume_Å3_per_atom": 12.0, "magnetic_order": "ferromagnetic", "kind_of_order_is_decided_in_this_method": true, "net_moment_μB_per_formula_unit": 32.88, "dimensions_of_bonding": 3, "is_polar": false, "nearest_neighbours_Å": {"Fe–Fe": 2.47, "Fe–Ge": 2.51, "Fe–Co": 2.52}, "neighbours": {"Fe1": "14 Fe (8 at 2.47 and 6 at 2.88 Å)", "Fe2": "10 Fe (8 at 2.49 and 2 at 2.88 Å) and 4 Ge at 2.88 Å", "Fe3": "10 Fe (4 at 2.47 to 2.49 and 6 at 2.86 to 2.91 Å), 3 Ge at 2.51 Å and 1 Co at 2.52 Å", "Co": "8 Fe at 2.52 Å and 6 Ge at 2.88 Å", "Ge": "12 Fe (8 at 2.51 and 4 at 2.88 Å) and 2 Co at 2.88 Å"}, "lowest_mixture_of_other_formulas": [{"formula": "Fe3Ge", "space_group": "Pm-3m", "share_of_atoms": 0.729, "formation_energy_eV_per_atom": -0.075, "structure_is_from": "the Materials Project"}, {"formula": "Fe5Co2", "space_group": "R-3m", "share_of_atoms": 0.219, "formation_energy_eV_per_atom": -0.146, "structure_is_from": "Alexandria"}, {"formula": "Fe9Ge", "space_group": "C2/m", "share_of_atoms": 0.052, "formation_energy_eV_per_atom": -0.05, "structure_is_by_analogy": true}], "energy_above_that_mixture_meV_per_atom": 64}, "structure": {"cell": {"a": 5.769}, "sites": [["Fe", "1a", 0, 0, 0], ["Fe", "3d", 0.5, 0, 0], ["Fe", "8g", 0.2476, 0.2476, 0.2476], ["Co", "1b", 0.5, 0.5, 0.5], ["Ge", "3c", 0, 0.5, 0.5]], "relaxed_in": "r²SCAN", "before_relaxation": {"source": "a calculated one, made by putting other elements into a structure from the Materials Project or the Crystallography Open Database and relaxing it with the learned potential PET-OMat", "space_group": "Pm-3m", "cell": {"a": 5.717}, "sites": [["Fe", "1a", 0, 0, 0], ["Fe", "3d", 0.5, 0, 0], ["Fe", "8g", 0.2475, 0.2475, 0.2475], ["Co", "1b", 0.5, 0.5, 0.5], ["Ge", "3c", 0, 0.5, 0.5]]}}, "run_times": {"relaxation_and_ground_state": ["The learned potential PET-OMat, first guess at the structure, which DFT may not use (16 atoms): 9 s on 4 vCPUs (AMD EPYC).", "r²SCAN single point, 11 runs (16 atoms): from 15 s (256 k-points, light settings) to 36 s (256 k-points, spin-polarised, light settings) on 4 vCPUs (AMD EPYC), summing to 4.7 min.", "r²SCAN single point, 5 runs (spin-polarised): from 13 s (16 atoms, 500 k-points) to 35 s (32 atoms, 128 k-points, light settings) on 16 vCPUs (AMD EPYC), summing to 1.9 min.", "r²SCAN relaxation, 3 runs (spin-polarised): from 18 s (16 atoms, 256 k-points, 5 steps) to 2.3 min (32 atoms, 5×5×5 k-mesh, 6 steps) on 16 vCPUs (AMD EPYC), summing to 3.0 min.", "r²SCAN single point, with its SCF unconverged (16 atoms, 256 k-points, spin-polarised, light settings): 3.0 min on 4 vCPUs (AMD EPYC).", "r²SCAN single point (16 atoms, 256 k-points, spin-polarised, light settings): 2.0 min on 16 vCPUs (AMD EPYC).", "r²SCAN single point with band energies (16 atoms, 500 k-points, bands at 55 k-points, spin-polarised): 20 s on 16 vCPUs (AMD EPYC).", "Together these used 2.5 vCPU-hours."]}}